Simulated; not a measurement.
{"formula": "C10H18O4", "space_group": "P-1", "property": "spin–orbit splittings at the band edges", "method": {"name": "r²SCAN with spin–orbit coupling", "program": "dft", "known_error": "In our tests on 11 semiconductors with no atom heavier than tellurium, r²SCAN's split-off energies were typically 5% under the measured ones (in Carrier and Wei, arXiv:cond-mat/0403409), while its gaps are usually too narrow, and its spin splittings have had only one test against measurement (Sakano et al., arXiv:1205.3005)."}, "notes": ["The bands, and so the gap, were made self-consistent with spin–orbit coupling, with no atom moved.", "The crystal has an inversion, which with time reversal keeps every level twofold, so no band's spins are split.", "Coordinates of k are in the reciprocal axes of the conventional cell.", "The remaining notes are on the crystal's structure and ground state.", "In a crystal of molecules, the gap in r²SCAN+rVV10 was typically 35 to 45% narrower than by G₀W₀ in our tests."], "structure": {"cell": {"a": 4.265, "b": 4.506, "c": 13.948, "alpha": 80.44, "beta": 81.41, "gamma": 79.17}, "sites": [["C", "2i", 0.0365, 0.3544, 0.1731], ["C", "2i", 0.0591, 0.8783, 0.7402], ["C", "2i", 0.1038, 0.6014, 0.5158], ["C", "2i", 0.233, 0.2019, 0.0887], ["C", "2i", 0.2635, 0.744, 0.6549], ["H", "2i", 0.1027, 0.0443, 0.0655], ["H", "2i", 0.1535, 0.9726, 0.2862], ["H", "2i", 0.1815, 0.5004, 0.8518], ["H", "2i", 0.1733, 0.5066, 0.1965], ["H", "2i", 0.1989, 0.0279, 0.7638], ["H", "2i", 0.2895, 0.3685, 0.0251], ["H", "2i", 0.3463, 0.9193, 0.5986], ["H", "2i", 0.4604, 0.0693, 0.1103], ["H", "2i", 0.4724, 0.5804, 0.6772], ["O", "2i", 0.0755, 0.5722, 0.6123], ["O", "2i", 0.2649, 0.7603, 0.4582]], "relaxed_in": "r²SCAN+rVV10", "starting_structure": "a measured one from the Crystallography Open Database"}, "values": {"r²SCAN_gap_without_the_coupling_eV": 3.57, "r²SCAN_gap_with_the_coupling_eV": 3.57, "valence_top_at": "zone-boundary point k = (0, 0.5, 0)", "conduction_bottom_at": "zone-boundary point k = (0, 0, 0.5)", "valence_spin_splitting_meV": 0, "valence_spin_splitting_coefficient_α_eV_Å": 0, "conduction_spin_splitting_meV": 0, "conduction_spin_splitting_coefficient_α_eV_Å": 0}, "ground_state": {"method": "r²SCAN+rVV10", "program": "dft", "energy_above_hull_meV_per_atom": 134, "magnetic_order": "none"}, "notes_on_the_results": {"notes": ["Without the coupling, neither edge is a threefold level that lies clear of the other bands, so no split-off energy is given.", "The remaining notes are on the crystal's structure and ground state.", "Its volume ends 5% smaller than in the measured structure from which it began. The calculation leaves out thermal and zero-point expansion."]}, "run_times": {"this_property": ["r²SCAN single point, 2 runs (32 atoms): 3 s (40 k-points) and 5 s (160 k-points) on 16 vCPUs (AMD EPYC).", "r²SCAN single point with band energies, 2 runs (32 atoms, 40 k-points): 5 s (bands at 142 k-points) and 9 s (bands at 58 k-points) on 16 vCPUs.", "r²SCAN+SOC single point with band energies (32 atoms, 40 k-points, with a search for the band edges over many further k-points): 15 s on 16 vCPUs (Intel Xeon).", "Together these used 9.9 vCPU-minutes."]}}